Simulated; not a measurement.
{"material": "amorphous P₀.₆Hf₀.₄O₁.₆₇N₀.₄₂ on GaN", "family": "amorphous insulators on GaN and silicon carbide", "design": {"channel": "GaN", "host": "P", "guest": "Hf", "share": 0.4, "nitrogen": 0.2}, "what": "one cell of amorphous P₀.₆Hf₀.₄O₁.₆₇N₀.₄₂", "formula": "Hf14N15O58P21", "method": "Quenched from the melt with the learned potential PET-MAD, which also gave the vibrations, and relaxed with its cell in r²SCAN (our DFT code). The gap with vibrations is from one snapshot, so its difference from the gap at rest is noisy. A gap is at Γ. It passes over one filled level for every 20 anions, and up to as many empty ones that are spread over fewer than ten atoms. The optical permittivity is from r²SCAN in VASP.", "check_against_measurements": {"summary": "Barriers for holes were compared with 18 photoemission values from three groups, mostly of simple oxides on GaN. A change of insulator within one group's values was 0.63 eV off, against 1.03 eV for predicting no change, but among the metal oxides alone it was hardly better than predicting no change. Barriers for electrons failed the same check (1.6 eV off, no better than no change), and oxynitrides, the interface's own dipole and the other properties are unchecked.", "properties": {"barrier for holes": {"bar": "missed, with an error in a change of 0.63 eV, where 0.5 was allowed and predicting no change gives 1.03", "least_change_taken_as_resolved": "0.65 eV"}}, "failed": {"barrier for electrons": "an error in a change of 1.63 eV, against a bar of 0.50 and 1.60 for predicting no change"}}, "known_limit": "Against 12 measured cases on GaN and SiC, ten of this method's conduction edges were within about 0.8 eV, as often high as low. MgO's was about 3 eV too low, and that of an oxide of Al and Ti 1.5 eV too high. So a change in the barrier for electrons between insulators was no better than predicting none.", "caveats": ["By our own rule, a cell is partly crystallised if its cations' strongest Bragg peak is over half a perfect crystal's. Glassy ones have 0.15 to 0.4 of it, and some lie between.", "The hybrid's gaps of these glasses can miss those of real films by about 2 eV either way. Silica's is 9.9 eV against a measured 8.9 (Afanas'ev and Stesmans, 2000), and MgO's barriers on GaN are 2.3 eV for holes and 0.1 for electrons, against a measured 1.2 and 2.8 (Supardan and colleagues, 2019)."], "quench_ps": 14.7, "partly_crystallised": false, "density_g_cm3": 4.108, "optical_permittivity_zz": 2.773, "gap_ev": {"r2scan": 4.066, "hse06": 5.127, "dielectric_dependent_pbe0": 6.949, "dielectric_dependent_pbe0_with_vibrations": 6.332}, "cations": {"Hf": {"anions_around": 5.929, "median_bond_angstrom": 2.101}, "P": {"anions_around": 3.905, "median_bond_angstrom": 1.555}}, "largest_force_left_ev_angstrom": 0.034, "structure_from_learned_potential": {"lattice_angstrom": [[11.981, 0.0, 0.0], [0.0, 11.981, 0.0], [0.0, 0.0, 11.981]], "sites_fractional": [["P", 0.9487, 0.0323, 0.6476], ["O", 0.2272, 0.0448, 0.8567], ["N", 0.9495, 0.135, 0.5752], ["P", 0.7933, 0.4449, 0.4683], ["Hf", 0.3195, 0.7601, 0.6485], ["P", 0.9993, 0.3526, 0.7513], ["O", 0.6847, 0.1231, 0.3511], ["P", 0.1038, 0.8817, 0.0121], ["P", 0.2289, 0.606, 0.434], ["O", 0.8679, 0.9366, 0.6208], ["Hf", 0.6205, 0.522, 0.0097], ["N", 0.5223, 0.4639, 0.3311], ["O", 0.8741, 0.402, 0.9766], ["Hf", 0.0466, 0.8271, 0.785], ["P", 0.564, 0.6803, 0.7886], ["Hf", 0.7256, 0.8805, 0.7], ["O", 0.2608, 0.6081, 0.6965], ["O", 0.8954, 0.9048, 0.1565], ["P", 0.7662, 0.7529, 0.9127], ["O", 0.5904, 0.7222, 0.1039], ["O", 0.9925, 0.5495, 0.0338], ["O", 0.5382, 0.5999, 0.8813], ["O", 0.8827, 0.1872, 0.3302], ["P", 0.3089, 0.1318, 0.9117], ["O", 0.1903, 0.6401, 0.3179], ["O", 0.6961, 0.1078, 0.9612], ["Hf", 0.0709, 0.1148, 0.882], ["N", 0.5378, 0.9479, 0.3844], ["O", 0.7826, 0.3248, 0.5142], ["N", 0.176, 0.8836, 0.1227], ["N", 0.694, 0.8599, 0.2214], ["O", 0.9172, 0.4509, 0.4398], ["O", 0.3342, 0.4661, 0.2226], ["O", 0.9095, 0.1619, 0.9546], ["P", 0.6926, 0.0688, 0.8364], ["O", 0.2836, 0.041, 0.2244], ["O", 0.7983, 0.9887, 0.8335], ["N", 0.7492, 0.8468, 0.0074], ["O", 0.962, 0.3701, 0.167], ["Hf", 0.1164, 0.5462, 0.6703], ["O", 0.2846, 0.6232, 0.0959], ["O", 0.8685, 0.774, 0.3262], ["N", 0.0388, 0.4671, 0.8047], ["O", 0.7948, 0.1009, 0.1652], ["P", 0.6391, 0.513, 0.2911], ["O", 0.6172, 0.9128, 0.5815], ["N", 0.7382, 0.5397, 0.5367], ["O", 0.6667, 0.4917, 0.1682], ["O", 0.8324, 0.9816, 0.3366], ["Hf", 0.5515, 0.7745, 0.2968], ["O", 0.715, 0.1781, 0.7738], ["O", 0.0214, 0.6672, 0.7261], ["Hf", 0.04, 0.2287, 0.2442], ["O", 0.1764, 0.2857, 0.166], ["O", 0.6624, 0.381, 0.9438], ["P", 0.7393, 0.6077, 0.6451], ["N", 0.2058, 0.2024, 0.9739], ["O", 0.4146, 0.6491, 0.2844], ["O", 0.5179, 0.1003, 0.2379], ["O", 0.531, 0.762, 0.4636], ["N", 0.8837, 0.764, 0.854], ["O", 0.075, 0.3567, 0.9986], ["Hf", 0.7819, 0.2729, 0.901], ["N", 0.0198, 0.979, 0.9897], ["O", 0.3844, 0.1971, 0.8423], ["O", 0.4081, 0.8918, 0.5664], ["O", 0.1389, 0.5479, 0.4992], ["O", 0.6494, 0.6368, 0.3164], ["P", 0.1767, 0.9721, 0.2336], ["P", 0.4097, 0.522, 0.3147], ["P", 0.8278, 0.8664, 0.2587], ["P", 0.9747, 0.4249, 0.0521], ["N", 0.0222, 0.0033, 0.7503], ["O", 0.5013, 0.1559, 0.4468], ["Hf", 0.949, 0.2823, 0.4957], ["P", 0.1954, 0.316, 0.0418], ["O", 0.1907, 0.8778, 0.3184], ["Hf", 0.9248, 0.5878, 0.8631], ["O", 0.2811, 0.7066, 0.4906], ["Hf", 0.8487, 0.0089, 0.0232], ["O", 0.0265, 0.3738, 0.6237], ["O", 0.3719, 0.0648, 0.0056], ["O", 0.0796, 0.0556, 0.2409], ["Hf", 0.4286, 0.0011, 0.1424], ["O", 0.762, 0.6285, 0.96], ["O", 0.8749, 0.3271, 0.7678], ["P", 0.5506, 0.0838, 0.363], ["O", 0.4623, 0.7412, 0.7454], ["N", 0.6612, 0.7668, 0.8243], ["O", 0.7318, 0.4431, 0.3498], ["O", 0.3288, 0.5154, 0.4195], ["O", 0.7675, 0.7309, 0.6279], ["O", 0.0665, 0.2497, 0.7833], ["O", 0.5609, 0.9262, 0.0658], ["P", 0.3378, 0.5051, 0.0921], ["O", 0.6106, 0.6075, 0.6872], ["O", 0.807, 0.5582, 0.7435], ["O", 0.0755, 0.2764, 0.3871], ["P", 0.5188, 0.8852, 0.5045], ["P", 0.6478, 0.8363, 0.0945], ["Hf", 0.2689, 0.7481, 0.2139], ["N", 0.1227, 0.7862, 0.9302], ["N", 0.2796, 0.4131, 0.0224], ["O", 0.1864, 0.8321, 0.6961], ["O", 0.6059, 0.9954, 0.7834], ["O", 0.4613, 0.5125, 0.0662], ["O", 0.408, 0.8414, 0.2109], ["P", 0.7968, 0.0991, 0.2926]]}, "structure_after_r2scan": {"lattice_angstrom": [[11.846, 0.153, 0.15], [0.153, 11.628, 0.154], [0.15, 0.154, 12.588]], "sites_fractional": [["P", 0.9606, 0.0384, 0.6548], ["O", 0.235, 0.0395, 0.8701], ["N", 0.9675, 0.1424, 0.5807], ["P", 0.7936, 0.4496, 0.4757], ["Hf", 0.3291, 0.7605, 0.6523], ["P", 0.0123, 0.3513, 0.7567], ["O", 0.6682, 0.1324, 0.3324], ["P", 0.1028, 0.8656, 0.011], ["P", 0.2377, 0.6061, 0.4469], ["O", 0.8783, 0.9428, 0.6296], ["Hf", 0.6205, 0.528, 0.0238], ["N", 0.5293, 0.454, 0.3308], ["O", 0.8794, 0.4102, 0.9653], ["Hf", 0.0552, 0.8282, 0.7954], ["P", 0.5644, 0.6812, 0.799], ["Hf", 0.7296, 0.8844, 0.6978], ["O", 0.2767, 0.6036, 0.6972], ["O", 0.887, 0.9012, 0.1456], ["P", 0.7655, 0.7534, 0.9085], ["O", 0.5964, 0.7024, 0.091], ["O", 0.9894, 0.5613, 0.025], ["O", 0.5388, 0.6029, 0.8927], ["O", 0.8628, 0.1861, 0.2896], ["P", 0.3139, 0.1354, 0.9122], ["O", 0.1934, 0.6455, 0.3388], ["O", 0.6892, 0.109, 0.9497], ["Hf", 0.0761, 0.1106, 0.8889], ["N", 0.5418, 0.9499, 0.3888], ["O", 0.7964, 0.3203, 0.5102], ["N", 0.1633, 0.8718, 0.1221], ["N", 0.6833, 0.8499, 0.2084], ["O", 0.9195, 0.4729, 0.4615], ["O", 0.3355, 0.4605, 0.2352], ["O", 0.9083, 0.1626, 0.9572], ["P", 0.6924, 0.0757, 0.8296], ["O", 0.2668, 0.0436, 0.1923], ["O", 0.7982, 0.9898, 0.8297], ["N", 0.7445, 0.8433, 0.0031], ["O", 0.9507, 0.3813, 0.1562], ["Hf", 0.1294, 0.548, 0.6781], ["O", 0.2809, 0.6236, 0.115], ["O", 0.8628, 0.7662, 0.3099], ["N", 0.0522, 0.4655, 0.8081], ["O", 0.7612, 0.0917, 0.1467], ["P", 0.6464, 0.5072, 0.2913], ["O", 0.6268, 0.9177, 0.5775], ["N", 0.7222, 0.5318, 0.5482], ["O", 0.6773, 0.4827, 0.1753], ["O", 0.8113, 0.9777, 0.3145], ["Hf", 0.5482, 0.7774, 0.3068], ["O", 0.7181, 0.1914, 0.7748], ["O", 0.0295, 0.6714, 0.7308], ["Hf", 0.0218, 0.2366, 0.2418], ["O", 0.1641, 0.278, 0.1636], ["O", 0.6648, 0.3835, 0.9569], ["P", 0.7352, 0.6022, 0.6501], ["N", 0.208, 0.2029, 0.9772], ["O", 0.4159, 0.6474, 0.2917], ["O", 0.5014, 0.0928, 0.2365], ["O", 0.5448, 0.7603, 0.4671], ["N", 0.8849, 0.7651, 0.851], ["O", 0.0763, 0.3615, 0.0007], ["Hf", 0.7828, 0.2778, 0.9004], ["N", 0.0152, 0.9647, 0.9806], ["O", 0.3786, 0.2033, 0.8343], ["O", 0.4177, 0.8925, 0.5679], ["O", 0.149, 0.5463, 0.5139], ["O", 0.6477, 0.6358, 0.311], ["P", 0.1615, 0.9737, 0.2162], ["P", 0.4136, 0.5149, 0.3198], ["P", 0.8181, 0.8602, 0.2439], ["P", 0.9719, 0.4341, 0.0452], ["N", 0.0279, 0.0078, 0.7567], ["O", 0.4813, 0.1644, 0.4292], ["Hf", 0.9684, 0.2994, 0.5107], ["P", 0.1934, 0.3139, 0.0476], ["O", 0.1816, 0.8877, 0.3082], ["Hf", 0.9249, 0.5835, 0.8569], ["O", 0.2928, 0.7055, 0.4995], ["Hf", 0.8402, 0.0051, 0.0159], ["O", 0.0434, 0.3783, 0.6347], ["O", 0.389, 0.0757, 0.999], ["O", 0.0612, 0.0585, 0.2245], ["Hf", 0.424, 0.0026, 0.1348], ["O", 0.7624, 0.6241, 0.9517], ["O", 0.8865, 0.3276, 0.7718], ["P", 0.5382, 0.0877, 0.355], ["O", 0.4627, 0.7463, 0.7548], ["N", 0.6628, 0.7707, 0.8233], ["O", 0.7427, 0.4483, 0.3586], ["O", 0.3352, 0.5086, 0.4239], ["O", 0.7623, 0.7293, 0.6296], ["O", 0.0802, 0.2436, 0.7863], ["O", 0.5482, 0.9109, 0.0606], ["P", 0.3372, 0.5021, 0.1095], ["O", 0.6102, 0.6024, 0.7042], ["O", 0.8144, 0.5533, 0.7373], ["O", 0.0581, 0.2768, 0.3798], ["P", 0.5297, 0.8865, 0.5062], ["P", 0.6425, 0.8234, 0.0884], ["Hf", 0.2664, 0.7487, 0.2269], ["N", 0.1336, 0.7719, 0.9317], ["N", 0.2805, 0.4121, 0.0416], ["O", 0.1949, 0.8337, 0.7032], ["O", 0.6081, 0.007, 0.7721], ["O", 0.4621, 0.5095, 0.0819], ["O", 0.406, 0.8454, 0.2198], ["P", 0.7754, 0.0982, 0.2663]]}, "run_times": ["r²SCAN and HSE06 on the channel's crystal in our DFT code (4 atoms): 11 s on 16 vCPUs (Intel Xeon).", "melt, quench and vibrations of the glass with PET-MAD, 6 runs (108 atoms): 2,049 to 2,199 s each on 4 vCPUs (AMD EPYC).", "r²SCAN relaxation of the glass in our DFT code, 5 runs (108 atoms): 284 to 940 s each on 16 vCPUs (Intel Xeon).", "levels of the glass in our DFT code, once with HSE06 and twice with dielectric-dependent PBE0, 5 runs (108 atoms): 391 to 708 s each on 16 vCPUs (AMD EPYC, Intel Xeon).", "r²SCAN relaxation of the glass in our DFT code, with no result: 1,705 s on 16 vCPUs (Intel Xeon).", "melt and quench of the insulator on the channel with PET-MAD, 10 runs (290 atoms): 586 to 1,503 s each on 16 vCPUs (AMD EPYC, Intel Xeon).", "r²SCAN relaxation of the stack in our DFT code, 10 runs (380 atoms): 399 to 1,346 s each on 16 vCPUs (AMD EPYC, Intel Xeon)."]}